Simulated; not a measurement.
{"property": "capture of carriers at a defect's level", "host": "wurtzite AlN", "formula": "AlN", "space_group": "P6_3mc", "defect": "Ca on a site of Al next to Ca on a site of Al", "symbol": "Ca_Al–Ca_Al", "level": "(+2/+1)", "series": ["Capture at the levels of Ca_Al–Ca_Al in wurtzite AlN", "Capture at the (+2/+1) level of Ca_Al in wurtzite AlN, alone and with a neighbouring defect"], "method": "Every value is calculated by DFT, and not measured, in our plane-wave PAW DFT code. Each is under its method's name: the screened hybrid HSE06; DD-r²SCAN, which is r²SCAN with a share of 1/ε∞ = 0.236 of unscreened exact exchange; the middle-range hybrid HISS; or plain r²SCAN, whose gap is too narrow. The cell has 160 sites, on r²SCAN's lattice, with one mean-value k-point and smooth cutoffs centred on 480 eV (HSE06 and HISS) and 510 eV (DD-r²SCAN and r²SCAN). Each charge's start came from a search of many sites, shapes and spins in r²SCAN and HSE06, on an earlier build. HSE06 relaxed those starts. To find two states that a downhill path joins, one charge's structure is then given the other charge and relaxed. Each method relaxed both states at those spins, and followed each along the line through the minima, with closed shells kept unpolarised. Lower electronic states were searched for at both minima's structures, and not at the other points. The points take a looser SCF tolerance than the default, which moved a test's energy by under 0.2 meV. Where the carrier leaves its orbital on the defect, the difference of the two curves is extended as a straight line. Levels have Kumagai and Oba's correction (Phys. Rev. B 89, 195205), and count from that method's own band edges. The ions beyond the cell are added, as a second vibration that a point charge displaces, to the relaxation energies, Huang–Rhys factors, light, barriers and cross-sections. Cross-sections follow Alkauskas, Yan and Van de Walle (Phys. Rev. B 90, 075202), on each method's anharmonic curves. All take HSE06's electron–phonon coupling with the bands within 26 meV of the edge, uncorrected for the cell's charge, and a point charge's Sommerfeld factor at HSE06's harmonic mean mass. That analysis is by our own code. There is no spin–orbit coupling, dispersion term, vibrational entropy or narrowing of the gap by vibrations.", "lab_check": {"result": "This kind missed most of the marks that were set before it was compared with measurements. Only its levels passed. The figures are HSE06's, mostly for Si, Ge and GaN, and no gate oxide or silicon nitride was checked.", "levels": "Passed in HSE06 and DD-r²SCAN, and missed in the other two. 55 of 57 were found, and missed by 0.13 eV on average (10% of the gap), and by up to 0.67. DD-r²SCAN's missed by 0.13, HISS's by 0.18 and r²SCAN's by 0.28. Differences within a host missed by 0.14 eV, which is 90% of their mean size, though those over 0.2 eV had the right sign in 93% of pairs. The only three in oxides (Ga₂O₃ and ZnO) were all about 0.4 eV too shallow (34 to 71% of their depth). HSE06's gaps of GaN and AlN are 8% too narrow, and the other hybrids' 5 to 16% too wide. Oxides' gaps may be further off.", "relaxation_energies": "Missed. 20 were too large by 0.17 eV on average (53% of the measured mean), as an offset and not a factor, and the other hybrids' were larger still. In GaN about 0.07 eV of that comes from how the measured ones are defined. Changes within a host were good to 28%, and those over 0.1 eV had the right sign in 96% of pairs. Ten phonon energies were 37% too low, largely as they leave out the ions beyond the cell.", "light": "Missed. All 16 energies were too low, by 0.45 eV on average (17%; DD-r²SCAN's missed by 12% and HISS's by 11%) and by up to 1.3 in ZnO, though changes over 0.2 eV within a host all had the right sign. Ten widths in GaN were within 11% on average, but their order was unreliable.", "cross_sections": "Missed badly. 30 of 44 got a value. The 16 that release under three times their relaxation energy were off by a median factor of 10, and by up to 10⁵. The other 14 were off by a median factor of about 6,000, and by up to 10¹⁰ or more, nearly all too low, as were all 7 at attractive centres.", "barriers": "Missed. The cross-sections' own had a value for only 11, which missed by 0.02 eV on average, or as much as their size. Of the 16 classical barriers on the curves, 8 were under 0.1 eV, and the rest were 0.12 to 2.3 eV. So a high barrier or a small cross-section here doesn't show that the real capture is slow."}, "known_error": "A random sample, of 69 levels of 25 defects, was repeated in HSE06 in a cell about twice as large, at one k-point. In gaps over 2 eV the levels moved by 0.3% of the gap on average, the relaxation energies by 1.5% of their mean and the barriers by 5% of theirs. In narrower gaps those were 1.3%, 7% and 27%, the last mostly in a few cases. Cross-sections typically moved under twofold, but at worst by over 10⁵ (in Ge). By the later, fuller set of those repeats, about one in nine distances between the minima, and one in seven Huang–Rhys factors, moved by 10% or more. Searching 26 crossings in all coordinates changed their barriers by about 20% of their mean, and lowered 5 by over 0.1 eV. In a small cell, VASP's HSE06 repeated 172 sums of the two relaxation energies to 0.3% of their mean in the wider gaps, and to 0.5% in the narrower. In one more it ended in another electronic state, and was 55% higher. A barrier that rests on an extended curve is rough. Searching 61 defects again, with three times the random moves, found a lower state at 7 of their 183 stable charges (4%).", "definitions": "Q is the mass-weighted distance along the straight line from the higher charge's minimum (x = 0) to the lower's (x = 1). A charge's relaxation energy is its energy at the other's structure above its own minimum. Its phonon energy is from the cell's curvature along Q about that minimum, and its Huang–Rhys factor counts the phonons in its relaxation. A barrier on the curves is the least classical energy at which the two states meet, with the carrier at its band's edge. Tunnelling or a crossing off the line can make a real activation energy far lower, and a repulsive centre's field adds to it. Marcus's is (released − λ)²/4λ, for the mean relaxation energy λ, where the two are within twofold. A capture is inverted if it releases more than the final charge's relaxation energy. Light's energies are vertical ones, between the level and that band's edge. They're given where they lie in the gap and both charges keep the carrier on the defect, and don't show that it glows. A width is at half height, for a Gaussian. It takes one vibration along the line for all those in the cell, and so is narrower than they would give wherever soft and stiff ones both take part. A cross-section is for direct capture by many phonons alone, into one final structure, and is the coefficient over √(3kT/m), with the density-of-states mass. It leaves out capture through excited or hydrogen-like states, other vibrations, Auger capture and light, so a real one can be far larger. The carrier is taken to be in its band, though many oxides trap holes by themselves. A host's atom between the sites, with an empty site beside it, has sometimes just swung aside by about 1 Å, with its bonds whole. A small v is a vacancy.", "notes_with_values_in_HSE06_unless_they_name_another_method": ["Some of these results are doubtful; see the notes after them."], "band_gap_eV": {"HSE06": 5.59, "DD-r²SCAN": 6.65, "HISS": 6.62, "r²SCAN": 4.91}, "level_above_valence_band_eV": {"HSE06": 0.1, "DD-r²SCAN": 0.63, "HISS": 0.53, "r²SCAN": -0.33}, "distance_between_the_minima_u½Å": {"HSE06": 1.71, "DD-r²SCAN": 1.72, "HISS": 1.72, "r²SCAN": 1.39}, "longest_move_of_an_atom_Å": {"HSE06": 0.16, "DD-r²SCAN": 0.15, "HISS": 0.15, "r²SCAN": 0.13}, "part_of_each_relaxation_energy_from_ions_beyond_the_cell_eV": 0.2, "states": [{"charge": 2, "net_spin_μB": 2, "structure_in_HSE06": "One Ca lies on a 4-fold site of Al, with 5 N at 2.17 to 2.88 Å. One Ca lies 0.36 Å from a 4-fold site of Al, with 5 N at 2.18 to 2.62 Å. Those two atoms are 3.25 Å apart."}, {"charge": 1, "net_spin_μB": 3, "structure_in_HSE06": "One Ca lies on a 4-fold site of Al, with 5 N at 2.16 to 2.89 Å. One Ca lies on a 4-fold site of Al, with 5 N at 2.15 to 2.73 Å. Those two atoms are 3.19 Å apart."}], "electron_capture": {"reaction": "Ca_Al–Ca_Al(+2) + e⁻ → Ca_Al–Ca_Al(+1)", "centre": "attractive", "energy_released_eV": {"HSE06": 5.49, "DD-r²SCAN": 6.02, "HISS": 6.09, "r²SCAN": 5.24}}, "hole_capture": {"reaction": "Ca_Al–Ca_Al(+1) + h⁺ → Ca_Al–Ca_Al(+2)", "centre": "repulsive", "energy_released_eV": {"HSE06": 0.1, "DD-r²SCAN": 0.63, "HISS": 0.53, "r²SCAN": -0.33}}, "agreement_between_methods": {"the_level_lies": {"in the gap's lower half": "HSE06, DD-r²SCAN and HISS", "outside the gap": "r²SCAN"}}, "atoms_in_HSE06": {"bonds_and_near_distances_that_change_most_Å_from_+2_to_+1": ["N8–Ca2 2.625 → 2.729", "Al1–N4 1.951 → 1.847", "N4–Al2 1.906 → 1.831", "Al3–N4 1.897 → 1.823", "N4–Ca2 2.197 → 2.154", "Al2–N9 1.869 → 1.907"], "columns": "atom | place at x = 0, in Å from the defect's middle | move to x = 1, in Å | moments at x = 0 and 1, in μB | Bader charges likewise", "nearest_atoms": ["Ca1 | -0.80 -0.51 1.31 | -0.04 -0.05 0.01 | 0.14 0.13 | 1.46 1.46", "Ca2 | 0.80 0.51 -1.31 | -0.09 0.04 0.09 | 0.02 0.10 | 1.46 1.44", "N1 | -2.63 0.54 0.83 | 0.00 0.01 -0.01 | 0.02 0.02 | -2.36 -2.37", "N2 | -1.06 -0.59 -1.55 | -0.03 -0.03 -0.01 | 0.01 0.02 | -2.36 -2.37", "N3 | 0.68 2.66 -1.72 | 0.01 0.03 -0.01 | -0.64 0.65 | -1.78 -1.79", "N4 | 2.59 -0.69 -1.72 | -0.13 0.07 0.06 | 0.64 0.02 | -1.79 -2.37", "N5 | 1.06 0.64 0.94 | -0.05 -0.02 0.09 | 0.67 0.67 | -1.70 -1.69", "N6 | -0.87 -2.69 0.77 | 0.00 -0.03 -0.01 | 0.65 0.65 | -1.79 -1.79", "N7 | -0.85 -0.48 3.56 | 0.00 0.00 0.01 | 0.01 0.02 | -2.38 -2.38", "N8 | 0.69 0.43 -3.94 | -0.01 0.01 -0.01 | 0.00 0.01 | -2.46 -2.46", "Al1 | 2.31 -0.53 -3.64 | -0.01 0.00 0.14 | 0.02 0.00 | 2.48 2.48", "Al2 | 3.92 0.45 -0.96 | -0.07 -0.06 -0.04 | 0.02 0.00 | 2.48 2.48", "Al3 | 2.26 -2.40 -0.97 | 0.01 0.09 -0.04 | 0.02 0.00 | 2.48 2.49", "N9 | 3.76 2.20 -1.58 | 0.01 0.00 0.00 | 0.00 0.00 | -2.48 -2.48", "N10 | 2.25 4.97 -1.59 | 0.01 0.00 0.00 | -0.05 0.05 | -2.44 -2.44", "N11 | -0.89 4.95 -1.59 | 0.00 0.01 -0.01 | -0.06 0.05 | -2.44 -2.44"]}, "repeats": {"HSE06_in_72_sites_at_one_k_point": "It gave no curves.", "HSE06_in_320_sites_at_one_k_point": "It gave no curves."}, "host_crystal": {"primitive_cell_Å": ["3.1071 0.0000 0.0000", "-1.5536 2.6908 0.0000", "0.0000 0.0000 4.9789"], "supercell_matrix": [[-4, 0, 0], [1, -2, 2], [2, 5, 0]], "nearest_image_Å": 12.4, "means_over_directions_in_r²SCAN": {"optical_permittivity": 4.24, "static_permittivity": 8.23, "mean_longitudinal_optical_phonon_meV": 113}, "masses_of_one_band_and_valley_in_HSE06": {"electron": {"density_of_states": 0.3, "harmonic_mean": 0.3}, "hole": {"density_of_states": 1.6, "harmonic_mean": 0.64}}}, "notes_on_the_results": {"notes_with_values_in_HSE06_unless_they_name_another_method": ["In the search for starts Ca_Al–Ca_Al(+2) had another spin within 0.1 eV, so its spin is undecided.", "In r²SCAN the search's lowest Ca_Al–Ca_Al(+2) had a net spin of 4 μB, but that method's values here are at HSE06's spin.", "Ca_Al–Ca_Al(+2) has opposed moments, and may be a broken-symmetry stand-in for its true spin state.", "In the search for starts Ca_Al–Ca_Al(+1) had another spin within 0.1 eV, so its spin is undecided.", "In the search for starts this pair at +2 lay above its separated parts at every Fermi level, so there it isn't bound, and would last only while they can't move.", "In HSE06, DD-r²SCAN, HISS and r²SCAN the carrier couldn't be followed, since in HSE06 another atom's moment also reverses between the two states, so there are no curves.", "In r²SCAN the level lies outside the gap, so one of the two charges would give up its carrier to a band."]}, "run_times": ["HSE06 relaxation and search for lower electronic states in our DFT code, 3 runs (160 atoms): 26 to 39 s each on one H100.", "HSE06 in our DFT code: both charges' relaxations, the points of both curves, and the searches for lower electronic states, 3 runs (72 to 320 atoms): 91 to 518 s each on one H100.", "HSE06 relaxation of the perfect supercell, and band edges in the primitive cell, in our DFT code, 3 runs (72 to 320 atoms): 11 to 24 s each on one H200.", "HSE06 electron–phonon couplings with the band edges in our DFT code, 2 runs (160 to 320 atoms): 57 to 195 s each on one H100.", "DD-r²SCAN in our DFT code: both charges' relaxations, the points of both curves, and the searches for lower electronic states (160 atoms): 273 s on one H100.", "DD-r²SCAN relaxation of the perfect supercell, and band edges in the primitive cell, in our DFT code (160 atoms): 17 s on one H200.", "HISS in our DFT code: both charges' relaxations, the points of both curves, and the searches for lower electronic states (160 atoms): 293 s on one H100.", "HISS relaxation of the perfect supercell, and band edges in the primitive cell, in our DFT code (160 atoms): 34 s on one H200.", "r²SCAN in our DFT code: both charges' relaxations, the points of both curves, and the searches for lower electronic states (160 atoms): 694 s on 32 vCPUs (Intel Xeon 6975P-C).", "r²SCAN relaxation of the perfect supercell, and band edges in the primitive cell, in our DFT code (160 atoms): 12 s on one H200.", "two points in the RPA on HSE06's orbitals in our DFT code, in the small cell, 2 runs (72 atoms): 135 to 142 s each on one H100."]}